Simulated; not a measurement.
{"formula": "SrAlSi", "space_group": "P-6m2", "property": "surface energy and work function", "of": {"face": "(0 0 0 1)", "termination": "half a plane of Sr, with AlSi at 2.38 Å beneath it as cut"}, "method": {"name": "r²SCAN on a slab", "program": "dft", "known_error": "In our r²SCAN tests, work functions were 0.2 eV too low on average and up to 0.7 (37 faces of 16 crystals), and five elements' mean surface energies within 21% of measurement; compounds' are untested."}, "notes": ["The surface stress is rough: in our test on one face of a metal, it went from 0.8 to 1.9 N/m with the mesh and the thickness.", "The cut leaves half of one plane on each side, and a face that ends in a whole plane can have very different values.", "The cut breaks 19.1 Sr–Al (3.42 Å) and 19.1 Sr–Si (3.42 Å) bonds per nm², for the two new faces together.", "The slab is bare and stoichiometric. A learned potential (PET-OMat) chose its cut and starting positions, from which r²SCAN relaxed it. A reconstruction may have been missed, and no other thickness was tried."], "structure": {"cell": {"a": 4.257, "c": 4.763}, "sites": [["Sr", "1a", 0, 0, 0], ["Al", "1d", "1/3", "2/3", 0.5], ["Si", "1f", "2/3", "1/3", 0.5]], "relaxed_in": "r²SCAN", "starting_structure": "a calculated one from the Materials Project", "slab": {"atoms": 18, "thickness_A": 14.3, "surface_cell": {"a": 4.26, "b": 7.37, "gamma": 90.0}}}, "values": {"surface_energy_J_per_m2": 1.04, "work_function_eV": 2.49, "tensile_surface_stress_averaged_over_directions_N_per_m": 0.7, "outer_atoms_move_out_from_slab_middle_A": {"Sr": -0.08}}, "ground_state": {"method": "r²SCAN", "program": "dft", "energy_above_hull_meV_per_atom": 0, "magnetic_order": "none"}, "notes_on_the_results": {"notes": ["Another cut of this face gives 0.9 J/m², as the mean of its two sides."]}, "run_times": {"this_property": ["The learned potential PET-OMat, first guess at the structure, which DFT may not use (3 atoms): 10 s on 4 vCPUs (AMD EPYC).", "The learned potential PET-OMat, screening and relaxations of candidate slabs, 3 runs (at most 112 atoms): from 19 s (1 face) to 86 s (12 faces) on 16 vCPUs, summing to 2.2 min.", "r²SCAN relaxation in a fixed cell (15 atoms, 81 k-points, cell with vacuum, 5 steps): 4 s on one H100 GPU.", "r²SCAN relaxation in a fixed cell, 4 runs (cell with vacuum): from 12 s (9 atoms, 81 k-points, 6 steps) to 33 s (24 atoms, 36 k-points, 5 steps) on 16 vCPUs (AMD EPYC), summing to 1.7 min.", "r²SCAN single point, 5 runs: from 14 s (3 atoms, 2,366 k-points) to 2.7 min (15 atoms, 169 k-points, cell with vacuum) on 4 vCPUs, summing to 5.5 min.", "r²SCAN single point, 4 runs: from 13 s (6 atoms, 1,456 k-points) to 35 s (18 atoms, 104 k-points, cell with vacuum) on 16 vCPUs (AMD EPYC), summing to 1.7 min.", "Together these used 1.9 vCPU-hours and 4 s of an H100.", "These runs were for 5 cuts of its faces together."]}}